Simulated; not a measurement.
{"material": "HfO2 with Al on 6.25% of the cation sites, Y on 6.25% of the cation sites and compensating vacancies on 3.12% of the O sites, stress-free", "wanted": "its permittivity, stiffness and piezoelectric constants", "series": ["Fluorite oxides with 2 Al on cation sites, 2 Y on cation sites and 2 anion vacancies, in a cell of 32 formula units, stress-free: the host changes", "HfO2 with n Al on cation sites, n Y on cation sites and n anion vacancies, in a cell of 32 formula units, stress-free: the number n changes", "HfO2 with 2 Al on cation sites, 2 X on cation sites and 2 anion vacancies, in a cell of 32 formula units, stress-free: the element X changes"], "method": "Plane-wave PAW DFT in our DFT code, at 0 K, in a neutral periodic cell of 32 formula units, Hf28Al2Y2O62, with a smooth cutoff centred at 570 eV (510 in HSE06). Structures were searched with the learned potential PET-MAD, and relaxed on the forces of r²SCAN+rVV10. The cations are in one fixed quasi-random arrangement. Vacancies and guest anions are on the lowest sites that a search of each stress-free phase found. The search for the tetragonal phase leans against forms in which Hf and Zr lose their eighth bond, so such a form can lie lower. The cell's edges are relaxed and its angles held, but for the monoclinic one. Values in r²SCAN, PBEsol, LDA and HSE06 are each relaxed again in that functional, on its own lattice. Gaps are between the last filled and the first empty level on four k-points that include Γ, after a search for lower electronic states. Optical permittivities and Born charges are by perturbation theory, on k-points that our DFT code refines. The ions' harmonic response, the stiffness and the Berry phases are by finite differences on the k-point (¼, ¼, ¼), and in HSE06 on those four points.", "definitions": "Permittivities are relative and at fixed strain, stiffnesses are at fixed field, and piezoelectric constants are the proper ones. All are those of one domain, with no part from moving walls, hopping defects or a change of phase. Axes 1, 2 and 3 are x, y and z, which lie along or near each cell's a, b and c. In the polar phase a is the long axis, and c points along the polarisation as counted from the fluorite structure. The tetragonal phase has a cell like the fluorite's, and its fourfold axis is that of its largest shift, which is usually a. d33f is along c, with the plane across it clamped. A mean is a third of the trace. The effective polar frequency is that at which one vibration with all the Born charges' strength would give the ions' part of the permittivity. The shifts are means along axis 3, for a field or a strain along it, and linearity is tested only there. Coordinations are Hoppe's effective ones.", "known_errors": ["Mean errors of r²SCAN+rVV10 against measurements at room temperature, with marks that were set beforehand: monoclinic and polar fluorites' static permittivity, 17% on 4 values (mark 25%); bulk yttria-stabilised zirconia's static permittivity, 21% on 4 values (mark 20%) and 44% on 1 change with doping, which misses; doped tetragonal and cubic films' static permittivity, 41% on 6 values (mark 25%), which misses; yttria-stabilised zirconia's optical permittivity, 9% on 1 value (mark 10%).", "For HfO2 and its alloys alone, the sizes were off by these amounts: static permittivity −31 to +145% (8 values).", "For ZrO2 and its alloys alone, the sizes were off by these amounts: static permittivity −11 to +27% (6 values); optical permittivity +9% (1 value).", "Laboratories differ by up to about half on these permittivities. Stiffnesses, piezoelectric constants, strained films and uncompensated vacancies weren't checked against measurements.", "Against denser k-meshes, in one or two doped cells, the semilocal permittivities, stiffnesses and e33 moved by 0.2% at most, and the shears' e by under 2%, but the one k-point splits tetragonal HfO2's two equal principal values by up to 6%.", "In 16 polar cells VASP, along our DFT code's patterns of shifts, differed on average by 2.9% in the ions' part of ε33, 3.7% in e33 and 0.6% in C33.", "In 3 doped hafnias, the standard deviation between two or three quasi-random arrangements was 0 to 2% in the monoclinic phase's mean static permittivity, 1 to 5% in the polar one's, 18 to 39% in the tetragonal one's and 7 to 43% in e33.", "In 5 doped zirconias, the standard deviation between two or three quasi-random arrangements was 0 to 1% in the monoclinic phase's mean static permittivity, 1 to 10% in the polar one's, 2 to 7% in the tetragonal one's and 3 to 32% in e33."], "doubts": ["Some of these results are doubtful; see the notes after them."], "phases": {"polar orthorhombic (Pca2₁)": {"mean_static_permittivity": {"r²SCAN+rVV10": 26.6, "r²SCAN": 26.8, "PBEsol": 28.3, "HSE06": 25.8}, "static_permittivity_11_22_33": {"r²SCAN+rVV10": [19.1, 27.8, 32.8], "r²SCAN": [19.4, 29.1, 31.8], "PBEsol": [20.4, 29.4, 35.3], "HSE06": [18.8, 27.6, 31.2]}, "mean_optical_permittivity": {"r²SCAN+rVV10": 4.57, "r²SCAN": 4.54, "PBEsol": 4.95, "HSE06": 4.27}, "e33_C_per_m2": {"r²SCAN+rVV10": -0.68, "PBEsol": -0.89}, "e31_C_per_m2": {"r²SCAN+rVV10": 0.0, "PBEsol": -0.41}, "e32_C_per_m2": {"r²SCAN+rVV10": -0.7, "PBEsol": -0.9}, "e15_C_per_m2": {"r²SCAN+rVV10": 0.21, "PBEsol": 0.23}, "e24_C_per_m2": {"r²SCAN+rVV10": 1.33, "PBEsol": 1.26}, "d33_pm_per_V": {"r²SCAN+rVV10": -0.6, "PBEsol": 20.7}, "d31_pm_per_V": {"r²SCAN+rVV10": -2.5, "PBEsol": -136.1}, "d32_pm_per_V": {"r²SCAN+rVV10": -3.7, "PBEsol": -79.1}, "d15_pm_per_V": {"r²SCAN+rVV10": 18.1, "PBEsol": 401.6}, "d24_pm_per_V": {"r²SCAN+rVV10": 26.9, "PBEsol": 134.2}, "d33f_pm_per_V": {"r²SCAN+rVV10": -2.63, "PBEsol": -13.05}, "C11_C22_C33_GPa": {"r²SCAN+rVV10": [298, 409, 401], "PBEsol": [290, 387, 380]}, "C23_C13_C12_GPa": {"r²SCAN+rVV10": [131, 89, 120], "PBEsol": [125, 86, 114]}, "C44_C55_C66_GPa": {"r²SCAN+rVV10": [63, 14, 74], "PBEsol": [61, 3, 71]}, "Hill_bulk_and_shear_moduli_GPa": {"r²SCAN+rVV10": [188, 60], "PBEsol": [126, 39]}, "gap_eV": {"r²SCAN+rVV10": 4.64, "r²SCAN": 4.67, "PBEsol": 4.1, "HSE06": 5.78}, "lattice_constants_A": {"r²SCAN+rVV10": [5.195, 5.05, 5.052], "r²SCAN": [5.22, 5.061, 5.065], "PBEsol": [5.193, 5.049, 5.05], "HSE06": [5.22, 5.062, 5.067]}, "no_value": {"r²SCAN": "It's unstable against some strain, so nothing that rests on its stiffness is given.", "LDA": "It distorted past our own limits for counting it as that phase, or changed its variant. It ended 0.36 Å rms from the pure polar phase, with 9 atoms over 0.7 Å from its sites, and 49% of the way to the tetragonal phase.", "HSE06": "It's unstable against some strain, so nothing that rests on its stiffness is given."}, "what_explains_them_in_r²SCAN+rVV10": {"volume_per_cation_site_A3": 33.14, "density_g_per_cm3": 9.743, "by_element": {"Al": {"coordination": 4.6, "bond_A": 1.864, "bader_charge_e": 2.59, "mean_born_charge_e": 3.32, "shift_against_O_pm_per_MV_per_cm": 0.65, "shift_against_O_pm_per_percent_of_strain": 0.16}, "Hf": {"coordination": 6.5, "bond_A": 2.123, "bader_charge_e": 2.72, "mean_born_charge_e": 5.13, "shift_against_O_pm_per_MV_per_cm": 1.28, "shift_against_O_pm_per_percent_of_strain": -0.56}, "Y": {"coordination": 6.8, "bond_A": 2.296, "bader_charge_e": 2.26, "mean_born_charge_e": 3.93, "shift_against_O_pm_per_MV_per_cm": 1.74, "shift_against_O_pm_per_percent_of_strain": -0.82}, "O": {"coordination": 3.3, "bond_A": 2.111, "bader_charge_e": -1.39, "mean_born_charge_e": -2.55}}, "largest_shear_stress_that_the_held_shape_leaves_GPa": 1.4, "anions'_mean_polar_shift_A": 0.155, "vacancies'_and_guest_anions'_sites": [{"what": "anion vacancy", "bonded_sites": ["Al", "Hf", "Hf"], "nearest_dopant_A": 2.1, "nearest_vacancy_A": 5.7}, {"what": "anion vacancy", "bonded_sites": ["Hf", "Hf", "Hf"], "nearest_dopant_A": 3.4, "nearest_vacancy_A": 5.7}], "effective_polar_frequency_per_cm": 261, "ions'_part_of_the_permittivity_33": {"linear": 28.2, "between fields of ±1 MV/cm": 28.9}, "with_the_ions_clamped": {"e33_C_per_m2": 0.36, "C33_GPa": 466}, "ions'_part_of_e33_C_per_m2": {"linear": -1.03, "between strains of ±0.5%": -1.04}}}, "tetragonal (P4₂/nmc)": {"mean_static_permittivity": {"r²SCAN+rVV10": 26.1, "PBEsol": 27.7, "LDA": 27.2, "HSE06": 25.8}, "static_permittivity's_principal_values": {"r²SCAN+rVV10": [22.4, 24.2, 31.7], "PBEsol": [23.8, 25.9, 33.3], "LDA": [23.3, 25.5, 32.6], "HSE06": [21.9, 24.9, 30.4]}, "mean_optical_permittivity": {"r²SCAN+rVV10": 4.56, "PBEsol": 4.94, "LDA": 4.96, "HSE06": 4.27}, "Hill_bulk_and_shear_moduli_GPa": {"r²SCAN+rVV10": [215, 75]}, "gap_eV": {"r²SCAN+rVV10": 4.75, "PBEsol": 4.21, "LDA": 4.22, "HSE06": 5.93}, "lattice_constants_A": {"r²SCAN+rVV10": [5.134, 5.081, 5.076], "PBEsol": [5.128, 5.08, 5.075], "LDA": [5.081, 5.036, 5.031], "HSE06": [5.146, 5.095, 5.09]}, "share_of_Hf_and_Zr_with_eight_bonds_of_those_that_vacancies_allow": {"r²SCAN+rVV10": 0.33, "PBEsol": 0.33, "LDA": 0.43, "HSE06": 0.29}, "no_value": {"r²SCAN": "It distorted past our own limits for counting it as that phase. It ended 0.42 Å rms from the pure tetragonal phase, with 6 atoms over 0.7 Å from its sites, and 26% of the way to the antipolar phase."}, "what_explains_them_in_r²SCAN+rVV10": {"volume_per_cation_site_A3": 33.1, "density_g_per_cm3": 9.752, "by_element": {"Al": {"coordination": 4.3, "bond_A": 1.831, "bader_charge_e": 2.58, "mean_born_charge_e": 3.13, "shift_against_O_pm_per_MV_per_cm": 0.72}, "Hf": {"coordination": 6.6, "bond_A": 2.128, "bader_charge_e": 2.73, "mean_born_charge_e": 5.15, "shift_against_O_pm_per_MV_per_cm": 0.86}, "Y": {"coordination": 6.8, "bond_A": 2.311, "bader_charge_e": 2.26, "mean_born_charge_e": 3.95, "shift_against_O_pm_per_MV_per_cm": 0.99}, "O": {"coordination": 3.3, "bond_A": 2.113, "bader_charge_e": -1.39, "mean_born_charge_e": -2.55}}, "largest_shear_stress_that_the_held_shape_leaves_GPa": 2.2, "anions'_mean_tetragonal_shift_along_a_b_c_A": [0.18, 0.13, 0.1], "vacancies'_and_guest_anions'_sites": [{"what": "anion vacancy", "bonded_sites": ["Hf", "Hf", "Hf", "Hf"], "nearest_dopant_A": 4.0, "nearest_vacancy_A": 5.3}, {"what": "anion vacancy", "bonded_sites": ["Al", "Hf", "Hf", "Hf"], "nearest_dopant_A": 2.1, "nearest_vacancy_A": 5.3}], "effective_polar_frequency_per_cm": 263, "ions'_part_of_the_permittivity_33": {"linear": 21.2, "between fields of ±1 MV/cm": 21.3}}}, "monoclinic (P2₁/c)": {"mean_static_permittivity": {"r²SCAN+rVV10": 16.9, "r²SCAN": 17.2, "PBEsol": 17.8, "LDA": 17.0, "HSE06": 16.7}, "static_permittivity's_principal_values": {"r²SCAN+rVV10": [14.7, 17.6, 18.3], "r²SCAN": [15.1, 17.8, 18.8], "PBEsol": [15.4, 18.5, 19.4], "LDA": [14.7, 17.8, 18.5], "HSE06": [14.9, 17.1, 18.1]}, "mean_optical_permittivity": {"r²SCAN+rVV10": 4.41, "r²SCAN": 4.37, "PBEsol": 4.76, "LDA": 4.79, "HSE06": 4.11}, "Hill_bulk_and_shear_moduli_GPa": {"r²SCAN+rVV10": [182, 92]}, "gap_eV": {"r²SCAN+rVV10": 4.24, "r²SCAN": 4.28, "PBEsol": 3.77, "LDA": 3.72, "HSE06": 5.41}, "lattice_constants_A": {"r²SCAN+rVV10": [5.267, 5.124, 5.164], "r²SCAN": [5.294, 5.145, 5.167], "PBEsol": [5.271, 5.128, 5.162], "LDA": [5.217, 5.08, 5.125], "HSE06": [5.3, 5.156, 5.161]}, "what_explains_them_in_r²SCAN+rVV10": {"angles_deg": [90.0, 90.0, 99.4], "volume_per_cation_site_A3": 34.38, "density_g_per_cm3": 9.391, "by_element": {"Al": {"coordination": 5.2, "bond_A": 1.91, "bader_charge_e": 2.59, "mean_born_charge_e": 3.29, "shift_against_O_pm_per_MV_per_cm": 0.57}, "Hf": {"coordination": 6.5, "bond_A": 2.117, "bader_charge_e": 2.71, "mean_born_charge_e": 5.05, "shift_against_O_pm_per_MV_per_cm": 0.53}, "Y": {"coordination": 6.8, "bond_A": 2.256, "bader_charge_e": 2.24, "mean_born_charge_e": 3.89, "shift_against_O_pm_per_MV_per_cm": 0.43}, "O": {"coordination": 3.3, "bond_A": 2.108, "bader_charge_e": -1.38, "mean_born_charge_e": -2.51}}, "largest_shear_stress_that_the_held_shape_leaves_GPa": 1.2, "vacancies'_and_guest_anions'_sites": [{"what": "anion vacancy", "bonded_sites": ["Al", "Hf", "Hf"], "nearest_dopant_A": 2.1, "nearest_vacancy_A": 2.8}, {"what": "anion vacancy", "bonded_sites": ["Al", "Hf", "Hf"], "nearest_dopant_A": 2.0, "nearest_vacancy_A": 2.8}], "effective_polar_frequency_per_cm": 341, "ions'_part_of_the_permittivity_33": {"linear": 13.2, "between fields of ±1 MV/cm": 13.2}}}}, "changes": {"from": "HfO2, stress-free", "the polar phase's mean static permittivity": {"r²SCAN+rVV10": 5.7, "r²SCAN": 5.2, "PBEsol": 6.0, "HSE06": 5.0, "methods_agree_on_the_sign": "yes"}, "the polar phase's e33, in C/m²": {"r²SCAN+rVV10": 0.72, "PBEsol": 0.45, "methods_agree_on_the_sign": "yes"}, "the polar phase's d33 with its plane clamped, in pm/V": {"r²SCAN+rVV10": 0.79, "PBEsol": -9.63, "methods_agree_on_the_sign": "no"}, "the tetragonal phase's mean static permittivity": {"r²SCAN+rVV10": -53.5, "PBEsol": -57.7, "LDA": -29.0, "HSE06": -55.5, "methods_agree_on_the_sign": "yes"}, "the monoclinic phase's mean static permittivity": {"r²SCAN+rVV10": -0.4, "r²SCAN": -0.4, "PBEsol": -0.4, "LDA": -0.5, "HSE06": -0.3, "methods_agree_on_the_sign": "yes"}}, "r²SCAN+rVV10_structure_of_the_polar_phase": {"cell_A": [[10.391, 0.0, 0.0], [0.0, 10.1, 0.0], [0.0, 0.0, 10.103]], "fractional_positions": {"Al": "0.9992 0.9996 0.9924; 0.4547 0.5186 0.5014", "Hf": "0.9804 0.9866 0.5110; 0.0138 0.7603 0.7646; 0.0155 0.7705 0.2413; 0.9806 0.4918 0.9958; 0.9972 0.5037 0.4878; 0.0151 0.2540 0.7510; 0.0163 0.2574 0.2484; 0.7678 0.9896 0.7672; 0.7522 0.9875 0.2598; 0.7347 0.7386 0.9818; 0.7280 0.7513 0.5003; 0.7650 0.4915 0.2568; 0.7298 0.2735 0.9918; 0.7680 0.2488 0.4873; 0.5116 0.0020 0.0070; 0.4875 0.9846 0.4903; 0.5067 0.7548 0.7478; 0.5155 0.7446 0.2400; 0.4764 0.4888 0.0069; 0.4990 0.2571 0.7536; 0.2691 0.9977 0.7623; 0.2694 0.9943 0.2483; 0.2410 0.7558 0.9973; 0.2273 0.7666 0.5051; 0.2676 0.4948 0.7471; 0.2643 0.4947 0.2614; 0.2333 0.2548 0.0077; 0.2444 0.2417 0.4907", "Y": "0.7533 0.4817 0.7250; 0.5153 0.2629 0.2714", "O": "0.8676 0.8579 0.8863; 0.8801 0.8517 0.6324; 0.8597 0.8575 0.3774; 0.9122 0.9263 0.1343; 0.9223 0.5995 0.8309; 0.8221 0.5882 0.5459; 0.9366 0.5964 0.3098; 0.8163 0.5857 0.0751; 0.8629 0.3531 0.8673; 0.9115 0.3614 0.6109; 0.8813 0.3644 0.3653; 0.8788 0.3386 0.1173; 0.9195 0.1003 0.8658; 0.8394 0.0999 0.6119; 0.8980 0.1146 0.3488; 0.6102 0.8853 0.8743; 0.6325 0.9056 0.6226; 0.6069 0.8790 0.3667; 0.6618 0.8721 0.1216; 0.6721 0.6615 0.8115; 0.5659 0.6464 0.5732; 0.6831 0.6576 0.3197; 0.5686 0.6516 0.0680; 0.6044 0.3870 0.8798; 0.6556 0.2899 0.6407; 0.6414 0.3897 0.3913; 0.6294 0.3953 0.1251; 0.6589 0.1345 0.8601; 0.6452 0.1151 0.4012; 0.6436 0.1257 0.1246; 0.3651 0.8610 0.8751; 0.3793 0.8714 0.6234; 0.3644 0.8599 0.3751; 0.4091 0.8752 0.1259; 0.4218 0.6028 0.8422; 0.3179 0.6085 0.5787; 0.4323 0.5934 0.3351; 0.3224 0.6060 0.0959; 0.3564 0.3590 0.8790; 0.4308 0.4076 0.6438; 0.3658 0.3777 0.4020; 0.3749 0.3657 0.1338; 0.4202 0.1015 0.8609; 0.3737 0.1343 0.6197; 0.3927 0.1119 0.3720; 0.3487 0.1140 0.1029; 0.1133 0.9035 0.8911; 0.1327 0.8974 0.6360; 0.1088 0.8984 0.3801; 0.1618 0.8732 0.1378; 0.1792 0.6609 0.8261; 0.0681 0.6606 0.5859; 0.1731 0.6575 0.3366; 0.0622 0.6632 0.0669; 0.1100 0.3948 0.8709; 0.1623 0.3783 0.6226; 0.1223 0.3862 0.3732; 0.1287 0.3925 0.1246; 0.1766 0.1578 0.8338; 0.0879 0.1423 0.5823; 0.1647 0.1492 0.3274; 0.0758 0.1389 0.0809"}}, "notes_on_the_results": {"doubts": ["In every method the polar cell lies 39 to 41% of the way from the pure phase to the tetragonal phase, so its piezoelectric constants can be far from an undistorted one's.", "In r²SCAN and HSE06 the polar cell would deform if it were wholly free, so its permittivity is only that of a held cell.", "The polar phase's softest strain has a modulus of 12 GPa in r²SCAN+rVV10 and 1 GPa in PBEsol, so the constants d that involve it are uncertain.", "In every method the tetragonal cell has distorted with the cell's own period, and only 29 to 43% of the Hf and Zr that could have eight bonds keep them. That can halve its permittivity."]}, "run_times": ["one phase's search with PET-MAD, and its r²SCAN+rVV10 relaxations in our DFT code, 6 runs (94 atoms): 1,320 to 5,242 s each on 8 vCPUs (AMD EPYC, Intel Xeon).", "r²SCAN+rVV10 relaxations and responses to fields and strains, for 3 phases, in our DFT code (94 atoms): 3,065 s on 16 vCPUs (AMD EPYC).", "the phases relaxed again in r²SCAN, in our DFT code, with steps from PET-MAD (94 atoms): 225 s on 8 vCPUs (Intel Xeon).", "r²SCAN relaxations and responses to fields and strains, for 2 phases, in our DFT code (94 atoms): 4,313 s on 16 vCPUs (Intel Xeon).", "the phases relaxed again in PBEsol, in our DFT code, with steps from PET-MAD (94 atoms): 159 s on 8 vCPUs (Intel Xeon).", "PBEsol relaxations and responses to fields and strains, for 3 phases, in our DFT code (94 atoms): 2,206 s on 16 vCPUs (Intel Xeon).", "the phases relaxed again in LDA, in our DFT code, with steps from PET-MAD (94 atoms): 256 s on 8 vCPUs (Intel Xeon).", "LDA relaxations and responses to fields and strains, for 2 phases, in our DFT code (94 atoms): 530 s on 16 vCPUs (AMD EPYC).", "HSE06 relaxations and responses to fields and strains, for 3 phases, in our DFT code (94 atoms): 34,141 s on 16 vCPUs (Intel Xeon)."]}